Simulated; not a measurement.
{"material": "amorphous SiO₂/largely crystalline HfO₂ with an oxide layer of 50% Dy and 50% W", "family": "dipole layers between amorphous silica and largely crystalline hafnia", "design": {"dopant": "Dy", "codopant": "W", "share": 50}, "added_cations_1e14_per_cm2": {"Dy": 3.63, "W": 3.63}, "method": "Learned potentials made this structure. NEP89 quenched the two films, and PET-MAD relaxed them, and then, with every mass set to 25 u, melted the middle of the stack at 5000 K, held it at 3200 K for 4.5 ps, cooled it to 1400 K in 9 ps and then to 100 K, and relaxed it. r²SCAN in our DFT code at 500 eV (PAW, Γ point, dipole correction) then relaxed it for up to 12 steps, towards 0.12 eV/Å. Atoms tagged 0 stayed where the potentials put them, and those tagged 2 moved as one body. The undoped stacks' and crystalline oxides' values were calculated beforehand in our DFT code, with the same PAW files. A threshold shift is the vacuum step of a blank, which is the same stack with a layer of HfO₂, less this stack's. The learned potential is poor for open 4f shells, so it melted Y in place of Dy, and only the DFT relaxation tells the two apart. There Dy is trivalent, with its 4f electrons held in the core, so their levels are left out of the gap.", "check_against_measurements": "This method missed its check: for six elements, differences between mean shifts were 0.32 V off, where 0.25 was allowed and predicting no change gives 0.44. That supports a large change's direction, and not its size. The other quantities are unchecked. Measured with Dy alone, in other stacks: about −0.25 V from a 1 nm cap, of which an unknown share reached the interface (Van Elshocht et al., Journal of Vacuum Science and Technology B 27, 209, 2009). No measured shift was compared for W.", "limits": "There is no silicon channel, gate metal or fixed charge, and the layer was put at the interface by hand. The potentials have no explicit long-range electrostatics. PET-MAD's energies favour large dipoles more than r²SCAN's do, so it probably exaggerates differences between layers. The slab's free faces can set its gap. The melt's height is fixed by an assumed volume for each oxide, which the added thickness mostly repeats.", "note": "This is one small glass. Its step scatters from glass to glass by 0.6 to 1.2 V, depending on the layer, so only the mean of many is a prediction. A state's shares are as our DFT code divides it among the atoms, and another division would give other shares.", "caution": "Some of these results are doubtful; see the notes after them.", "zero_of_the_shifts": "The blank only adds HfO₂ to HfO₂, which should shift nothing, yet its vacuum step lies 0.26 ± 0.05 V from that of the stack with no layer, for an unknown cause. So the zero of these shifts is unsure by about that much, and those from the blank were mostly more negative than the measured ones.", "threshold_shift_of_all_cells_V": {"mean": -0.297, "standard_error": 0.073, "cells": 128, "mean_from_the_stack_with_no_layer": -0.032}, "r2SCAN": {"vacuum_step_hafnia_less_silica_eV": -1.641, "slab_gap_eV": 2.974, "highest_filled_state_shares": {"O": 0.95, "Si": 0.01, "Hf": 0.02, "Dy": 0.01, "W": 0.01}, "lowest_empty_state_shares": {"O": 0.41, "Si": 0.01, "Hf": 0.01, "Dy": 0.02, "W": 0.55}, "threshold_shift_V": -0.287, "largest_force_left_eV_per_angstrom": 0.105, "dopants": {"Dy": {"effective_coordination_number": 5.02, "oxygen_bond_angstrom": 2.238, "share_of_its_oxygens_on_Si": 0.22, "share_of_its_oxygens_on_Hf": 0.39}, "W": {"effective_coordination_number": 4.29, "oxygen_bond_angstrom": 1.819, "share_of_its_oxygens_on_Si": 0.24, "share_of_its_oxygens_on_Hf": 0.24}}, "Si_O_Si_bridges": 44, "oxygens_on_one_Si": 8, "O_O_bonds": 0}, "structure_from_the_learned_potentials": {"cell_angstrom": [10.5, 10.5, 30.0], "elements": "O O O O Si O O Si Si Si O O Si O O O O Si Si O O O O O Si Si O Si O O O O O Si Si Si O Si Si Si Si O O O O O O Si O O O O O O O O O O Si Si Si O O Si O O Si O O O Si O O O O O Hf O O Hf O O O O Hf O O O O O O O Hf O Hf O Hf O O Hf O O Hf Hf Hf Hf O Hf Hf O O Hf O O Hf O O O O O O Hf Hf O Hf O O O O O Hf Hf Hf O O Hf O Hf O O Hf O O O O O O Dy O Dy W O O W W O O O O W Dy O O O Dy O O O O O", "tags": "10110100000110001001000101100101011111111000110110010101111011101001000121111222212212211111221112221112111221121212212121112112121222221221122211111111111111111111111111", "positions_angstrom": [[2.854, 7.04, 9.842], [8.428, 9.501, 7.446], [1.286, 2.473, 9.59], [4.983, 3.596, 17.324], [6.46, 1.243, 5.969], [7.605, 3.024, 13.292], [7.334, 5.438, 5.686], [0.918, 10.482, 6.484], [5.293, 10.36, 8.214], [8.407, 6.592, 6.145], [3.147, 2.494, 6.052], [6.452, 4.78, 14.719], [6.755, 7.927, 11.012], [2.041, 4.934, 6.023], [6.105, 4.55, 7.936], [6.341, 0.931, 7.562], [5.125, 10.365, 9.813], [0.314, 2.493, 8.296], [7.405, 8.448, 8.141], [2.045, 10.456, 9.92], [0.814, 1.424, 7.206], [8.409, 8.034, 5.314], [5.873, 8.886, 7.753], [4.586, 5.15, 10.193], [0.693, 5.272, 6.89], [6.276, 0.143, 10.926], [3.748, 6.686, 12.313], [3.574, 0.929, 6.098], [9.287, 2.164, 8.69], [5.335, 2.839, 9.853], [3.861, 0.274, 7.573], [5.734, 1.278, 11.916], [2.281, 0.068, 5.586], [0.777, 9.594, 9.307], [9.098, 2.807, 12.74], [0.49, 5.407, 12.409], [5.473, 2.439, 14.94], [1.294, 6.69, 9.662], [8.968, 1.2, 9.96], [6.121, 3.448, 13.844], [2.945, 6.332, 13.7], [7.872, 6.982, 7.637], [10.147, 10.115, 5.535], [5.003, 0.852, 5.3], [6.631, 9.359, 11.842], [0.539, 8.114, 9.887], [0.218, 3.897, 7.555], [4.85, 2.526, 11.384], [3.313, 2.074, 11.222], [9.927, 5.966, 6.119], [1.153, 6.205, 8.118], [5.307, 7.582, 10.425], [7.592, 0.254, 5.309], [1.041, 1.324, 11.959], [3.555, 4.084, 8.063], [7.492, 0.62, 9.99], [0.794, 5.627, 10.792], [5.114, 3.624, 12.559], [1.98, 1.427, 10.615], [6.264, 4.364, 6.304], [4.095, 6.591, 10.748], [10.016, 10.476, 9.832], [7.399, 6.886, 12.003], [4.898, 4.13, 8.977], [9.072, 2.019, 11.347], [6.743, 2.852, 5.855], [3.355, 4.049, 6.438], [1.896, 5.148, 13.222], [0.94, 9.397, 7.688], [4.732, 4.597, 5.749], [8.635, 9.6, 5.837], [7.647, 8.36, 9.726], [4.584, 9.507, 22.885], [5.231, 8.253, 15.191], [1.816, 9.354, 12.698], [3.133, 5.974, 18.903], [9.685, 4.289, 19.407], [7.353, 0.761, 24.645], [2.055, 9.506, 22.679], [0.813, 2.508, 24.267], [7.352, 7.764, 24.656], [0.472, 5.732, 18.896], [7.352, 4.256, 24.651], [4.909, 4.262, 24.693], [4.435, 0.971, 19.527], [4.909, 7.756, 24.696], [4.588, 2.51, 22.88], [6.079, 7.964, 20.366], [0.532, 4.258, 20.92], [5.592, 6.299, 17.168], [3.114, 4.225, 20.934], [0.845, 0.15, 14.98], [6.058, 2.508, 24.274], [9.831, 9.507, 22.888], [4.45, 7.638, 19.026], [0.756, 0.691, 20.764], [4.284, 4.272, 19.072], [4.911, 0.76, 24.696], [7.304, 6.016, 22.696], [6.056, 9.507, 24.277], [8.532, 7.76, 21.115], [3.237, 7.63, 20.948], [9.982, 0.576, 19.189], [0.808, 6.008, 24.27], [1.716, 2.538, 20.57], [1.965, 9.451, 20.521], [2.998, 2.447, 18.877], [3.47, 7.758, 23.165], [6.052, 6.009, 24.277], [8.234, 4.248, 20.96], [0.204, 2.542, 19.056], [8.717, 7.76, 23.178], [5.877, 8.97, 17.989], [7.302, 9.509, 22.692], [7.242, 6.217, 20.568], [4.587, 6.01, 22.877], [10.165, 4.262, 24.698], [8.053, 2.647, 18.774], [2.106, 7.761, 24.643], [5.578, 5.616, 19.727], [9.833, 6.012, 22.884], [1.831, 5.985, 20.496], [7.224, 2.35, 20.569], [3.179, 0.934, 21.103], [3.473, 4.259, 23.162], [3.606, 8.252, 17.284], [9.813, 0.753, 17.051], [2.059, 2.51, 22.679], [9.557, 9.658, 12.888], [2.106, 4.255, 24.636], [9.994, 7.654, 18.752], [3.475, 0.758, 23.162], [8.721, 4.26, 23.177], [10.166, 0.76, 24.696], [9.835, 2.512, 22.884], [0.811, 9.506, 24.269], [0.754, 7.766, 20.428], [8.723, 0.759, 23.174], [2.106, 0.756, 24.633], [6.162, 0.51, 20.415], [7.417, 9.418, 20.544], [2.057, 6.014, 22.683], [10.164, 7.756, 24.7], [7.308, 2.514, 22.69], [10.046, 4.081, 12.594], [4.14, 5.803, 14.706], [10.24, 6.646, 13.04], [1.839, 8.715, 16.17], [3.672, 9.59, 19.443], [3.62, 2.209, 16.318], [5.162, 9.627, 16.451], [8.61, 0.789, 20.937], [0.04, 7.818, 16.956], [0.613, 10.46, 13.143], [10.272, 1.882, 15.754], [1.322, 2.665, 16.082], [5.394, 2.842, 20.046], [9.826, 1.788, 13.87], [8.723, 9.402, 19.019], [5.795, 6.416, 15.457], [6.802, 2.26, 16.827], [6.583, 0.059, 15.883], [5.056, 1.005, 17.6], [0.872, 9.684, 18.755], [8.591, 7.735, 13.508], [7.468, 7.063, 15.241], [8.939, 3.017, 16.035], [8.502, 6.084, 19.01], [2.221, 7.482, 14.519], [3.577, 10.491, 15.875]]}, "structure_after_r2SCAN": {"cell_angstrom": [10.5, 10.5, 30.0], "elements": "O O O O Si O O Si Si Si O O Si O O O O Si Si O O O O O Si Si O Si O O O O O Si Si Si O Si Si Si Si O O O O O O Si O O O O O O O O O O Si Si Si O O Si O O Si O O O Si O O O O O Hf O O Hf O O O O Hf O O O O O O O Hf O Hf O Hf O O Hf O O Hf Hf Hf Hf O Hf Hf O O Hf O O Hf O O O O O O Hf Hf O Hf O O O O O Hf Hf Hf O O Hf O Hf O O Hf O O O O O O Dy O Dy W O O W W O O O O W Dy O O O Dy O O O O O", "tags": "10110100000110001001000101100101011111111000110110010101111011101001000121111222212212211111221112221112111221121212212121112112121222221221122211111111111111111111111111", "positions_angstrom": [[2.891, 7.04, 9.823], [8.428, 9.501, 7.446], [1.288, 2.471, 9.591], [5.268, 3.367, 17.152], [6.46, 1.243, 5.969], [7.717, 2.963, 13.25], [7.334, 5.438, 5.686], [0.918, 10.482, 6.484], [5.293, 10.36, 8.214], [8.407, 6.592, 6.145], [3.147, 2.494, 6.052], [6.505, 4.564, 14.744], [6.798, 7.911, 11.0], [2.041, 4.934, 6.023], [6.105, 4.55, 7.936], [6.341, 0.931, 7.562], [5.136, 10.36, 9.811], [0.314, 2.493, 8.296], [7.405, 8.448, 8.141], [2.086, 10.458, 9.869], [0.814, 1.424, 7.206], [8.409, 8.034, 5.314], [5.873, 8.886, 7.753], [4.581, 5.118, 10.206], [0.693, 5.272, 6.89], [6.288, 0.119, 10.924], [3.857, 6.702, 12.283], [3.574, 0.929, 6.098], [9.287, 2.164, 8.69], [5.363, 2.819, 9.808], [3.861, 0.274, 7.573], [5.739, 1.261, 11.901], [2.281, 0.068, 5.586], [0.808, 9.587, 9.299], [9.219, 2.774, 12.709], [0.56, 5.409, 12.396], [5.576, 2.219, 14.762], [1.329, 6.69, 9.654], [8.994, 1.182, 9.948], [6.203, 3.307, 13.75], [3.058, 6.336, 13.658], [7.872, 6.982, 7.637], [10.147, 10.115, 5.535], [5.003, 0.852, 5.3], [6.618, 9.33, 11.831], [0.576, 8.11, 9.881], [0.218, 3.897, 7.555], [4.885, 2.515, 11.335], [3.341, 2.097, 11.182], [9.927, 5.966, 6.119], [1.153, 6.205, 8.118], [5.382, 7.532, 10.353], [7.592, 0.254, 5.309], [1.136, 1.244, 11.949], [3.555, 4.084, 8.063], [7.515, 0.617, 10.018], [0.838, 5.625, 10.781], [5.209, 3.617, 12.492], [2.019, 1.419, 10.581], [6.264, 4.364, 6.304], [4.143, 6.591, 10.714], [10.046, 10.461, 9.833], [7.441, 6.882, 12.008], [4.898, 4.13, 8.977], [9.177, 2.008, 11.316], [6.743, 2.852, 5.855], [3.355, 4.049, 6.438], [1.977, 5.182, 13.184], [0.94, 9.397, 7.688], [4.732, 4.597, 5.749], [8.635, 9.6, 5.837], [7.687, 8.374, 9.721], [4.826, 9.223, 22.633], [5.477, 8.066, 15.002], [1.69, 9.111, 12.445], [3.378, 5.706, 18.685], [9.915, 3.965, 19.141], [7.595, 0.477, 24.392], [2.297, 9.221, 22.426], [1.055, 2.223, 24.015], [7.594, 7.479, 24.404], [0.693, 5.43, 18.647], [7.594, 3.972, 24.398], [5.151, 3.977, 24.441], [4.714, 0.711, 19.303], [5.151, 7.471, 24.444], [4.83, 2.225, 22.628], [6.379, 7.663, 20.037], [0.769, 3.971, 20.657], [5.712, 6.124, 17.151], [3.337, 3.946, 20.697], [1.074, 0.031, 14.809], [6.3, 2.224, 24.021], [10.073, 9.223, 22.635], [4.691, 7.4, 18.762], [0.975, 0.413, 20.562], [4.533, 4.009, 18.895], [5.152, 0.476, 24.444], [7.546, 5.732, 22.443], [6.298, 9.223, 24.024], [8.803, 7.458, 20.85], [3.453, 7.362, 20.715], [10.269, 0.299, 18.927], [1.049, 5.724, 24.017], [1.957, 2.258, 20.322], [2.24, 9.222, 20.25], [3.259, 2.184, 18.633], [3.711, 7.473, 22.912], [6.294, 5.724, 24.024], [8.506, 3.952, 20.725], [0.471, 2.254, 18.796], [8.958, 7.475, 22.926], [6.152, 8.798, 17.746], [7.544, 9.225, 22.439], [7.494, 5.91, 20.333], [4.828, 5.726, 22.624], [10.407, 3.977, 24.446], [8.284, 2.383, 18.553], [2.348, 7.477, 24.39], [5.811, 5.25, 19.674], [10.074, 5.727, 22.631], [2.059, 5.728, 20.237], [7.473, 2.055, 20.336], [3.413, 0.663, 20.846], [3.714, 3.975, 22.909], [3.834, 8.079, 17.088], [9.946, 0.562, 16.81], [2.301, 2.226, 22.426], [9.52, 9.643, 12.914], [2.348, 3.97, 24.384], [10.132, 7.259, 18.507], [3.716, 0.474, 22.91], [8.962, 3.976, 22.924], [10.408, 0.475, 24.444], [10.077, 2.227, 22.632], [1.053, 9.221, 24.016], [1.014, 7.556, 20.034], [8.965, 0.475, 22.921], [2.348, 0.472, 24.38], [6.43, 0.21, 20.173], [7.696, 9.132, 20.284], [2.298, 5.73, 22.431], [10.405, 7.472, 24.448], [7.55, 2.229, 22.437], [10.154, 4.055, 12.594], [4.246, 5.737, 14.647], [10.269, 6.626, 13.026], [2.009, 8.709, 16.141], [3.993, 9.322, 19.267], [3.81, 2.001, 16.19], [5.426, 9.476, 16.233], [8.858, 0.504, 20.693], [0.224, 7.63, 16.777], [0.657, 10.313, 13.028], [10.478, 1.805, 15.646], [1.574, 2.505, 15.947], [5.632, 2.54, 19.856], [9.929, 1.736, 13.824], [9.055, 9.112, 18.8], [5.924, 6.228, 15.42], [7.016, 2.099, 16.592], [6.828, -0.113, 15.6], [5.35, 0.798, 17.391], [1.331, 9.665, 18.41], [8.626, 7.705, 13.538], [7.623, 6.797, 15.256], [9.249, 3.007, 16.044], [8.684, 5.726, 18.717], [2.38, 7.521, 14.448], [3.816, 10.33, 15.725]]}, "notes_on_the_results": {"known_limit": "Where our DFT code holds a lanthanide's 4f shell in the core, it uses pslibrary's PAW files with an added f projector. That projector was set by agreement with VASP, so a repeat in VASP isn't wholly independent. "}, "run_times": ["melt and quench of 2 cells with the learned potential PET-MAD, 64 runs (170 atoms): 2,054 to 5,430 s each on 4 vCPUs (AMD EPYC, Intel Xeon).", "r²SCAN relaxation in our DFT code, 128 runs (170 atoms): 115 to 960 s each on 16 vCPUs (AMD EPYC, Intel Xeon).", "HSE06 single point in our DFT code, 4 runs (170 atoms): 704 to 1,156 s each on 16 vCPUs (AMD EPYC, Intel Xeon)."]}